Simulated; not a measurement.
{"formula": "LaBiO4", "space_group": "C2/c", "property": "surface energy and band edges", "of": {"face": "(0 1 0)", "termination": "2 O, with La at 0.84 Å beneath it as cut"}, "method": {"name": "r²SCAN on a slab, with HSE06 for the band edges that are marked so", "program": "dft", "known_error": "In our tests on ten faces, ionisation energies were on average 0.4 eV off in HSE06 and 0.8 in r²SCAN, and up to 1.1 and 1.7 too low (MgO), and seven faces' affinities 0.3 and 0.4 eV off on average, and up to 0.9 and 1.2; the surface energy is untested."}, "notes": ["The band edges are the crystal's own, and leave out the face's states in the gap.", "The cut breaks 13.0 La–O (2.44 Å) bonds per nm², for the two new faces together.", "The slab is bare and stoichiometric. A learned potential (PET-OMat) chose its cut and starting positions, from which r²SCAN relaxed it, with its middle held. A reconstruction may have been missed.", "The remaining notes are on the crystal's structure and ground state.", "The gap in r²SCAN is typically 20 to 30% too narrow, by our tests."], "structure": {"cell": {"a": 7.433, "b": 11.575, "c": 5.333, "beta": 128.98}, "sites": [["La", "4e", 0, 0.139, 0.25], ["Bi", "4e", 0, 0.5952, 0.25], ["O", "8f", 0.159, 0.2882, 0.6624], ["O", "8f", 0.2306, 0.4706, 0.2215]], "relaxed_in": "r²SCAN", "starting_structure": "a calculated one from the Open Quantum Materials Database", "slab": {"atoms": 36, "thickness_A": 17.4, "surface_cell": {"a": 5.33, "b": 5.82, "gamma": 96.5}}}, "values": {"surface_energy_J_per_m2": 0.83, "ionisation_energy_eV": 7.39, "electron_affinity_eV": 5.94, "ionisation_energy_hse06_eV": 8.2, "electron_affinity_hse06_eV": 5.74, "gap_at_face_eV": 1.19, "filled_surface_states_above_valence_top_eV": 0.26, "tensile_surface_stress_averaged_over_directions_N_per_m": 1.1, "outer_atoms_move_out_from_slab_middle_A": {"O": -0.08}}, "ground_state": {"method": "r²SCAN", "program": "dft", "energy_above_hull_meV_per_atom": 18, "magnetic_order": "none"}, "notes_on_the_results": {"notes": ["The values leave out spin–orbit coupling, which takes the crystal's gap from 1.45 to 1.48 eV, and can move both band edges.", "The remaining notes are on the crystal's structure and ground state.", "The crystal lies 18 meV per atom above another structure of this formula, one from our own calculations in space group P2_1/c."]}, "run_times": {"this_property": ["The learned potential PET-OMat, first guess at the structure, which DFT may not use (12 atoms): 8 s on 4 vCPUs (AMD EPYC).", "The learned potential PET-OMat, screening and relaxations of candidate slabs, 3 runs (at most 128 atoms): from 53 s (1 face) to 6.7 min (13 faces) on 16 vCPUs, summing to 9.1 min.", "r²SCAN relaxation in a fixed cell, 6 runs (9 k-points, cell with vacuum): from 9 s (36 atoms, 5 steps) to 68 s (72 atoms, 10 steps) on 16 vCPUs (AMD EPYC), summing to 3.0 min.", "r²SCAN single point, 9 runs: from 14 s (48 atoms, 4 k-points, cell with vacuum) to 3.5 min (60 atoms, 80 k-points, cell with vacuum) on 16 vCPUs (AMD EPYC), summing to 6.8 min.", "r²SCAN single point, 6 runs: from 10 s (12 atoms, 72 k-points) to 30 s (36 atoms, 6 k-points, cell with vacuum) on 4 vCPUs (AMD EPYC), summing to 1.9 min.", "r²SCAN single point with band energies, 3 runs (cell with vacuum): from 35 s (36 atoms, 16 k-points, bands at 38 k-points) to 57 s (72 atoms, 9 k-points, bands at 20 k-points) on 16 vCPUs (AMD EPYC), summing to 2.4 min.", "r²SCAN single point with band energies, 2 runs (12 atoms, bands at 1 k-point): 11 s (90 k-points) and 11 s (45 k-points) on 4 vCPUs (AMD EPYC).", "HSE06 single point with band energies (12 atoms, 90 k-points, bands at 1 k-point): 37 s on 16 vCPUs (AMD EPYC).", "HSE06 single point, 3 runs (cell with vacuum): from 5.6 min (24 atoms, 9 k-points) to 42 min (48 atoms, 4 k-points) on 16 vCPUs (AMD EPYC), summing to 58 min.", "Together these used 21 vCPU-hours.", "These runs were for 4 cuts of its faces together."]}}